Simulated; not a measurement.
{"formula": "RbTl4I5", "space_group": "Immm", "property": "orbital make-up of the electronic states", "method": {"name": "r²SCAN+rVV10, with Löwdin's projections of the states", "program": "our DFT code", "known_error": "In our tests on 61 crystals, our DFT code and VASP agreed within 0.05 eV on a centre and 1 point on a share nine times in ten, but another choice of orbitals often changes a share by 10 to 60% of itself, and typically moves a centre by 0.1 eV, or by 0.3 for an early metal's d and 0.7 for a metal's p."}, "notes": ["Our DFT code projects the states on free atoms' orbitals, made orthogonal by Löwdin's method, and our own script averages over energy, so counts and shares are approximate.", "A shell's centre is the mean energy of the middle 80% of its filled states, over all its element's atoms, and its marks are the means around their 10% and 90% points. Its count includes its share of the bonds, so a formally empty shell has one too.", "Energies are from the valence-band top, and states are counted down to −17 eV. A shell may have gaps between its marks, so its centre is a mean and needn't be a level. Weight in a distant band can pull a mark far out, and the centre too.", "The shares of the highest filled and the lowest empty state are means over any states that are degenerate with them. Those within 0.3 eV can differ, since a flatter band nearby can outweigh that state.", "The rest of the states lies in shells that aren't named, such as most elements' outer s, or in no orbital, as between the atoms. Most metals' empty p shells aren't projected on, so their neighbours' counts and shares take in part of that weight.", "These states are calculated without spin–orbit coupling, which would split I 5p, Rb 4p and Tl 6p.", "The remaining notes are on the crystal's structure and ground state.", "Without spin–orbit coupling, the gap in r²SCAN+rVV10 of a halide of Tl or Pb is typically about 10% too narrow.", "With spin–orbit coupling a gap in r²SCAN+rVV10 is usually too narrow, so it needn't be nearer the real one than the gap without."], "structure": {"cell": {"a": 4.963, "b": 7.017, "c": 24.852}, "sites": [["Rb", "2a", 0, 0, 0], ["Tl", "4i", 0, 0, 0.2032], ["Tl", "4i", 0, 0, 0.3996], ["I", "2d", 0.5, 0, 0.5], ["I", "4j", 0.5, 0, 0.1053], ["I", "4j", 0.5, 0, 0.3019]], "relaxed_in": "r²SCAN+rVV10", "starting_structure": "a calculated one from the Alexandria database"}, "values": {"filled_shells": {"Rb 4p": {"electrons_per_atom": 6.0, "centre_eV": -10.28, "lower_mark_eV": -10.5, "upper_mark_eV": -10.2}, "Tl 6s": {"electrons_per_atom": 2.0, "centre_eV": -4.11, "lower_mark_eV": -5.1, "upper_mark_eV": -0.6}, "Tl 6p": {"electrons_per_atom": 0.9, "centre_eV": null, "lower_mark_eV": null, "upper_mark_eV": -1.2}, "I 5p": {"electrons_per_atom": 5.3, "centre_eV": -1.54, "lower_mark_eV": -3.1, "upper_mark_eV": -0.6}}, "shares_within_0.3_eV_of_the_valence_band_top_percent": {"I 5p": 68, "Tl 6s": 28, "Tl 6p": 3, "the rest": 1}, "shares_within_0.3_eV_of_the_conduction_band_bottom_percent": {"Tl 6p": 80, "I 5p": 4, "Tl 6s": 1, "the rest": 16}, "shares_of_the_highest_filled_state_percent": {"I 5p": 67, "Tl 6s": 31, "Tl 6p": 1, "the rest": 1}, "shares_of_the_lowest_empty_state_percent": {"Tl 6p": 82, "I 5p": 2, "the rest": 16}}, "ground_state": {"method": "r²SCAN+rVV10", "program": "our DFT code", "energy_above_hull_meV_per_atom": 20, "magnetic_order": "none"}, "notes_on_the_results": {"notes": ["Part of Tl 6p lies far down, among the s bands, which pull its lower mark down to −11.9 eV, and can pull its centre too, which comes out at −3.28 eV, so neither is given as a value.", "The highest energy at which Rb 4p holds most of the states is −10.10 eV, and the next band begins 4.80 eV above that."]}, "run_times": {"this_property": ["Our DFT code, r²SCAN+rVV10 single point with density of states (10 atoms, 5×5×5 k-mesh, 12×12×12 k-mesh for the density of states): 75 s on 16 vCPUs (Intel Xeon)."]}}